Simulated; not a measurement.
{"reaction": "[IrCl(CO)2]2 → 2 IrCl(CO)2", "what": "Splitting the dimer of dicarbonylchloroiridium, in the gas", "ligands": {"CO": "carbonyl"}, "about": "Each species is calculated as one uncharged molecule in vacuum, in its lowest form found, whatever its form in a real solid, liquid or vapour. Molecules are chosen to fill series, and some have never been made.", "method": {"program": "The DFT code, in Gaussian basis sets, with all electrons and scalar relativity (X2C).", "structures": "Shapes, conformers and spins were searched with the learned potential OrbMol-v2. The lowest few of each spin were then relaxed in PBE0-D3(BJ), which also gave the harmonic vibrations. That used x2c-TZVPPall on C and H, and the energies' basis on other atoms.", "energies": "Single points on those structures, each with a search for lower electronic states, in x2c-TZVPPall (quadruple zeta from K on) with added diffuse functions, and with no counterpoise correction. Open shells are unrestricted, and so is a singlet where that lowers it. Each species has the spin that is lowest in ωB97M-V, which is the main method. ωB97M(2) is a double hybrid. Its second-order term can fail badly for a partly filled d shell, above all in the first row.", "CCSD(T)": "On restricted Hartree–Fock orbitals, in x2c-TZVPPall, plus MP2's change on going to x2c-QZVPPall with added diffuse functions. Hf to Hg instead have cc-pwCVTZ-PP and cc-pwCVQZ-PP, with core potentials. The valence is correlated, with any shells just under it, and the rest is frozen. It isn't extrapolated to a complete basis.", "thermal_terms": "An ideal gas at 1 bar, of rigid rotors with PBE0-D3(BJ)'s unscaled harmonic vibrations. The entropy of modes under about 100 cm⁻¹ is damped by Grimme's formula. Only one conformer counts, so entropies and free energies of floppy molecules are rough. All the methods share these terms, and the spin–orbit shift.", "charges_and_bond_orders": "Intrinsic charges and spin populations come from the DFT code's own form of intrinsic atomic orbitals, and bond orders are Wiberg–Mayer indices in similar orbitals.", "spin_orbit_coupling": "Its shift is that of self-consistent two-component PBE0, in a triple-zeta basis with spin–orbit core potentials on heavy atoms. A light degenerate radical has its first-order lowering instead, and a free F, Cl or Br atom has its hydride's shift plus that lowering (an atom's from the DFT code's built-in PBE atom)."}, "check_against_measurements": "This reaction counts as unchecked, as the check had too few cases like it. On 20 measured enthalpies of splitting dimers (halides of Li, Na, K, Al, Ga, In, Sn and Fe, and Al2Me6), ωB97M-V is off by a mean of 5 kJ/mol (3.1%), and passes the marks that were set beforehand.", "check_of_the_search": "Of 139 random reactions that were searched again, with 2.5 times the effort and other random starts, 0 of 263 species and 2 of 32 saddles came out over 4 kJ/mol lower. The largest fall in a barrier was 41 kJ/mol (13%). The reaction enthalpies moved by a mean of 0.1 kJ/mol (0.04%). That leaves out 1 whose repeat hadn't ended.", "products_less_reactants": {"enthalpy_at_298_K_kJ_per_mol": {"ωB97M-V": 246.4, "PBE0-D3(BJ)": 229.6, "r²SCAN-D4": 218.0, "ωB97M(2)": 262.2, "CCSD(T)": 242.8}, "agreement": "The 5 values agree on its sign. They span 44 kJ/mol, or 18% of ωB97M-V's.", "its_parts_kJ_per_mol": {"ωB97M-V electronic energy": 252.6, "spin–orbit shift": -0.5, "PBE0-D3(BJ) zero-point energy": -5.2, "heating to 298 K": -0.6}, "PBE0-D3(BJ)_entropy_at_298_K_J_per_mol_K": 197, "ωB97M-V_Gibbs_energy_at_1_bar_kJ_per_mol": {"298 K": 188, "500 K": 146, "700 K": 105}, "D3(BJ)_dispersion's_part_of_PBE0's_value_kJ_per_mol": 20.9}, "ceilings_on_the_rate": {"method": "A rough ceiling, as no path was searched: the equilibrium constant, times the rate at which the two products would rejoin if every collision of hard spheres 5 Å across did so, and at most kT/h. A barrier to rejoining, a change of spin or the need to line up makes the real rate lower, perhaps by powers of ten. It's the forward rate alone, in the high-pressure limit, so a small molecule at a reactor's pressure can be far slower, and a surface far faster. The rates aren't checked against measurements, and an error of 10 kJ/mol changes one 8-fold at 300 °C. The methods share their entropies, whose error can be tenfold too, and isn't in the spread.", "200 °C": {"log10_of_the_rate_per_s": {"ωB97M-V": -7.5, "PBE0-D3(BJ)": -5.7, "r²SCAN-D4": -4.4, "ωB97M(2)": -9.3, "CCSD(T)": -7.1}, "spread_across_methods_in_powers_of_ten": 4.9, "in_ωB97M-V": {"set_by": "the products' parting", "ΔH_kJ_per_mol": 244, "log10_of_the_prefactor_of_exp(−ΔH/RT)_per_s": 19.4}}, "300 °C": {"log10_of_the_rate_per_s": {"ωB97M-V": -2.8, "PBE0-D3(BJ)": -1.2, "r²SCAN-D4": -0.2, "ωB97M(2)": -4.2, "CCSD(T)": -2.4}, "spread_across_methods_in_powers_of_ten": 4.0, "in_ωB97M-V": {"set_by": "the products' parting", "ΔH_kJ_per_mol": 242, "log10_of_the_prefactor_of_exp(−ΔH/RT)_per_s": 19.3}}, "400 °C": {"log10_of_the_rate_per_s": {"ωB97M-V": 0.5, "PBE0-D3(BJ)": 1.8, "r²SCAN-D4": 2.7, "ωB97M(2)": -0.7, "CCSD(T)": 0.8}, "spread_across_methods_in_powers_of_ten": 3.4, "in_ωB97M-V": {"set_by": "the products' parting", "ΔH_kJ_per_mol": 240, "log10_of_the_prefactor_of_exp(−ΔH/RT)_per_s": 19.2}}}, "species": [{"species": "[IrCl(CO)2]2", "name": "dicarbonylchloroiridium dimer", "formula": "C4Cl2Ir2O4", "spin": "singlet", "spins_tried": ["singlet", "quintet"], "starts_relaxed": {"by the learned potential": 62, "by DFT, until clearly higher": 4}, "in_PBE0-D3(BJ)": {"bonds_to_the_centre": [{"ligand": "Cl", "count": 2, "binds": "bridging", "distances_Å": {"Ir–Cl": [2.381, 2.381]}, "sum_of_those_bonds'_orders": 0.69, "ligand's_intrinsic_charge_e": -0.37}, {"ligand": "CO", "count": 4, "distances_Å": {"Ir–C": 1.834}, "bond_order": 1.13, "relaxed_force_constant_N_per_m": 442, "ligand's_intrinsic_charge_e": 0.0}], "angles_degrees": {"C–Ir–C": [90], "C–Ir–Cl": [94, 176], "Cl–Ir–Cl": [83]}, "distance_between_the_centres_Å": 3.101, "bond_order_between_the_centres": 0.06, "centre's_charge_e": {"intrinsic": 0.37, "Bader": 0.64}, "dipole_moment_D": 0.05, "highest_filled_level_eV": -7.32, "orbital_gap_eV": 4.89, "zero_point_energy_kJ_per_mol": 103.7, "entropy_at_298_K_J_per_mol_K": 511, "strongest_harmonic_infrared_bands_[cm⁻¹,km/mol]": [[547, 82], [658, 50], [2123, 1771], [2174, 1637], [2196, 284]], "atoms_Å": "Ir 0.000 0.000 0.000; Cl 1.081 1.473 -1.526; C -0.373 1.332 1.203; O -0.608 2.163 1.946; C -0.838 -1.219 1.083; O -1.363 -1.978 1.751; Ir -0.154 0.173 -3.092; Cl 0.518 -1.615 -1.671; C -1.103 -0.921 -4.216; O -1.697 -1.604 -4.908; C -0.637 1.629 -4.096; O -0.939 2.537 -4.715"}}, {"species": "IrCl(CO)2", "name": "dicarbonylchloroiridium", "formula": "C2ClIrO2", "spin": "singlet", "spins_tried": ["singlet", "triplet"], "starts_relaxed": {"by the learned potential": 22, "by DFT, until clearly higher": 10}, "in_PBE0-D3(BJ)": {"bonds_to_the_centre": [{"ligand": "Cl", "count": 1, "distances_Å": {"Ir–Cl": 2.21}, "bond_order": 0.61, "relaxed_force_constant_N_per_m": 282, "ligand's_intrinsic_charge_e": -0.46}, {"ligand": "CO", "count": 2, "distances_Å": {"Ir–C": 1.811}, "bond_order": 1.22, "relaxed_force_constant_N_per_m": 369, "ligand's_intrinsic_charge_e": 0.0}], "angles_degrees": {"C–Ir–C": [83], "C–Ir–Cl": [138]}, "centre's_charge_e": {"intrinsic": 0.45, "Bader": 0.64}, "dipole_moment_D": 0.87, "highest_filled_level_eV": -7.91, "orbital_gap_eV": 4.7, "zero_point_energy_kJ_per_mol": 49.3, "entropy_at_298_K_J_per_mol_K": 354, "strongest_harmonic_infrared_bands_[cm⁻¹,km/mol]": [[398, 46], [584, 34], [685, 12], [2108, 1020], [2178, 627]], "atoms_Å": "Ir 0.000 0.000 0.000; Cl 0.476 1.300 -1.723; C 0.823 -0.638 1.482; O 1.398 -1.006 2.397; C -1.405 -0.955 0.631; O -2.326 -1.535 0.974"}}], "notes_on_the_results": {"remarks": ["The dimer is bridged by 2 Cl."]}, "run_times": ["search over shapes, conformers and spins, with the learned potential OrbMol-v2, 2 runs (6 to 12 atoms): 39 to 124 s each on 4 vCPUs (AMD EPYC).", "PBE0-D3(BJ) relaxations and vibrations, in the DFT code (12 atoms): 817 s on 32 vCPUs (AMD EPYC).", "single points in four functionals, with PBE0's charges and bond orders, in the DFT code, 2 runs (12 atoms): 114 to 258 s each on 16 vCPUs (AMD EPYC, Intel Xeon).", "PBE0-D3(BJ) relaxation along soft imaginary modes, and vibrations, in the DFT code (12 atoms): 1,691 s on 16 vCPUs (Intel Xeon).", "PBE0-D3(BJ) relaxations and vibrations, in the DFT code (6 atoms): 2,175 s on 4 vCPUs (AMD EPYC).", "single points in four functionals, with PBE0's charges and bond orders, in the DFT code (6 atoms): 159 s on 4 vCPUs (AMD EPYC).", "PBE0 single points without and with spin–orbit coupling, in the DFT code (12 atoms): 44 s on 8 vCPUs (Intel Xeon).", "CCSD(T) in a triple-zeta basis, and MP2 in a quadruple-zeta one, in the DFT code (12 atoms): 42 s on one H100.", "PBE0 single points without and with spin–orbit coupling, in the DFT code (6 atoms): 9 s on 4 vCPUs (AMD EPYC).", "CCSD(T) in a triple-zeta basis, and MP2 in a quadruple-zeta one, in the DFT code (6 atoms): 54 s on 16 vCPUs (AMD EPYC)."]}